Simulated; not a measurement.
{"formula": "ZnSiO3", "space_group": "C2/c", "property": "surface energy and band edges", "of": {"face": "(1 0 0)", "terminations": ["half a plane of Zn, with 2 O at 1.11 Å beneath it as cut", "half a plane of Zn, with 2 O at 1.11 Å beneath it as cut"]}, "method": {"name": "r²SCAN on a slab, with HSE06 for the band edges that are marked so", "program": "dft", "known_error": "In our tests on ten faces, ionisation energies were on average 0.4 eV off in HSE06 and 0.8 in r²SCAN, and up to 1.1 and 1.7 too low (MgO), and seven faces' affinities 0.3 and 0.4 eV off on average, and up to 0.9 and 1.2; the surface energy is untested."}, "notes": ["The band edges are the crystal's own, and leave out the face's states in the gap, which either side may hold.", "The cut leaves half of one plane on each side, and a face that ends in a whole plane can have very different values.", "The cut breaks 20.5 Zn–O (1.91 to 2.35 Å) bonds per nm², for the two new faces together.", "The slab's two sides end in the same planes, but their atoms may lie differently, so its energy and stress are their means, and any pair of numbers has one for each.", "The slab is bare and stoichiometric. A learned potential (PET-OMat) chose its cut and starting positions, from which r²SCAN relaxed it, with its middle held. A reconstruction may have been missed.", "The remaining notes are on the crystal's structure and ground state.", "The measured crystal that matches it was made under high pressure, and may be only metastable at normal pressure.", "The gap in r²SCAN is typically 20 to 30% too narrow, by our tests."], "caution": "Some of these results are doubtful; see the notes after them.", "structure": {"cell": {"a": 9.8, "b": 9.205, "c": 5.294, "beta": 111.73}, "sites": [["Zn", "4e", 0, 0.109, 0.25], ["Zn", "4e", 0, 0.7661, 0.25], ["Si", "8f", 0.1976, 0.4154, 0.2334], ["O", "8f", 0.1207, 0.2606, 0.1253], ["O", "8f", 0.1231, 0.0865, 0.644], ["O", "8f", 0.1448, 0.4735, 0.4737]], "relaxed_in": "r²SCAN", "starting_structure": "a measured one from the Crystallography Open Database", "slab": {"atoms": 100, "thickness_A": 22.8, "surface_cell": {"a": 5.29, "b": 9.2, "gamma": 90.0}}}, "values": {"mean_surface_energy_J_per_m2": 0.98, "ionisation_energy_eV": [6.5, 6.51], "electron_affinity_eV": [2.3, 2.3], "ionisation_energy_hse06_eV": [7.37, 7.37], "electron_affinity_hse06_eV": [1.82, 1.82], "filled_surface_states_above_valence_top_eV": 0.15, "empty_surface_states_below_conduction_bottom_eV": 0.21, "mean_tensile_surface_stress_averaged_over_directions_N_per_m": -1.3, "outer_atoms_move_out_from_slab_middle_A": [{"Zn": -0.82}, {"Zn": -0.8}]}, "ground_state": {"method": "r²SCAN", "program": "dft", "energy_above_hull_meV_per_atom": 28, "magnetic_order": "none"}, "notes_on_the_results": {"notes": ["Relaxing moves Zn atoms by up to 1.6 Å, so the values are of a face that has rearranged, and may no longer end as it was cut."]}, "run_times": {"this_property": ["The learned potential PET-OMat, first guess at the structure, which DFT may not use (20 atoms): 17 s on 4 vCPUs (Intel Xeon).", "The learned potential PET-OMat, screening and relaxations of candidate slabs, 3 runs (at most 128 atoms): from 2.4 min (1 face) to 7.5 min (13 faces) on 16 vCPUs, summing to 13 min.", "r²SCAN relaxation in a fixed cell, 6 runs (cell with vacuum): from 45 s (40 atoms, 12 k-points, 7 steps) to 10 min (100 atoms, 8 k-points, 9 steps) on 16 vCPUs, summing to 24 min.", "r²SCAN single point, 9 runs (cell with vacuum): from 11 s (40 atoms, 12 k-points) to 3.0 min (100 atoms, 12 k-points) on 16 vCPUs, summing to 11 min.", "r²SCAN single point, 4 runs: from 10 s (20 atoms, 72 k-points) to 25 s (20 atoms, 48 k-points) on 4 vCPUs, summing to 70 s.", "r²SCAN single point with band energies, 3 runs (12 k-points, cell with vacuum): from 34 s (60 atoms, bands at 29 k-points) to 6.2 min (100 atoms, bands at 18 k-points) on 16 vCPUs (AMD EPYC), summing to 8.5 min.", "r²SCAN single point with band energies, 2 runs (20 atoms, bands at 1 k-point): 6 s (24 k-points) and 7 s (36 k-points) on 4 vCPUs (AMD EPYC).", "HSE06 single point with band energies (20 atoms, 24 k-points, bands at 1 k-point): 49 s on 16 vCPUs (AMD EPYC).", "HSE06 single point, 3 runs (6 k-points, cell with vacuum): from 4.0 min (40 atoms) to 12 min (60 atoms) on 16 vCPUs, summing to 28 min.", "Together these used 23 vCPU-hours.", "These runs were for 3 cuts of its faces together."]}}